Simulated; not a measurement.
{"formula": "CuF2", "space_group": "C2/m", "property": "relaxed structure and formation energy", "method": {"name": "r²SCAN", "program": "dft", "known_error": "On oxides and halides in our tests, it missed measured formation enthalpies by 0.07 eV per atom and volumes by 1% on average. Its competing phases and elements may have used any of our builds. Put on one zero, their energies agreed within 0.13 meV per atom in nine of ten, but about one magnetic run in fifty ended in another state."}, "notes": ["A learned potential took the relaxation's first steps, and DFT finished it. No distortion of lower symmetry was looked for, except any that an order of spins or orbitals brings, so the crystal may be unstable against one.", "The hull is built from a list of measured and predicted phases of these elements, in the same method. Most of those were relaxed by a learned potential and then loosely by DFT, which in a few left the potential's cell as it was.", "In our tests the cohesive energies of 22 transition metals missed by 0.4 eV per atom on average, and a compound carries its elements' errors in proportion.", "A label such as Cu1 counts that element's sites, in the structure's order.", "The formation energy is relative to fcc Cu and F₂ molecules.", "Its gap is called direct or indirect in the zone of the magnetic cell, which is twice as large as the crystal's primitive cell and folds its bands.", "r²SCAN can choose the wrong magnetic order, or give one to a crystal that really has none."], "caution": "Some of these results are doubtful; see the notes after them.", "structure": {"cell": {"a": 4.874, "b": 9.337, "c": 4.423, "beta": 90.06}, "sites": [["Cu", "2a", 0, 0, 0], ["Cu", "4h", 0, 0.3374, 0.5], ["F", "4i", 0.3134, 0, 0.7514], ["F", "8j", 0.184, 0.1657, 0.2601]], "relaxed_in": "r²SCAN", "before_relaxation": {"source": "a calculated one from the Alexandria database", "space_group": "P-31m", "cell": {"a": 5.156, "c": 4.473}, "sites": [["Cu", "1a", 0, 0, 0], ["Cu", "2d", "1/3", "2/3", 0.5], ["F", "6k", 0.3312, 0, 0.2577]]}}, "values": {"formation_energy_eV_per_atom": -1.775, "energy_above_hull_meV_per_atom": 57, "cohesive_energy_eV_per_atom": 3.66, "band_gap_eV": 0.75, "gap_is_direct": false, "least_direct_gap_eV": 0.8, "density_g_per_cm3": 5.03, "volume_Å3_per_atom": 11.18, "magnetic_order": "antiferromagnetic", "kind_of_order_is_decided_in_this_method": true, "net_moment_μB_per_formula_unit": 0.0, "dimensions_of_bonding": 3, "is_polar": false, "nearest_neighbours_Å": {"Cu–F": 1.87}, "neighbours": {"Cu1": "6 F (2 at 1.88 and 4 at 2.13 Å, the nearest two 180° apart) [CuF₆ octahedron, uneven bonds, angles 87 to 93°]", "Cu2": "6 F (2 at 1.87, 2 at 2.09 and 2 at 2.12 Å) [CuF₆ octahedron, uneven bonds, angles 82 to 96°]", "F1": "3 Cu (1 at 1.88 and 2 at 2.09 Å)", "F2": "3 Cu (1 at 1.87, 1 at 2.12 and 1 at 2.13 Å)"}, "shortest_distances_of_other_pairs_Å": {"Cu–Cu": 2.93}, "lowest_mixture_of_other_formulas": [{"formula": "Cu2F5", "space_group": "P-1", "share_of_atoms": 0.583, "formation_energy_eV_per_atom": -1.718, "structure_is_by_analogy": true}, {"formula": "Cu2F3", "space_group": "C2/c", "share_of_atoms": 0.417, "formation_energy_eV_per_atom": -1.536, "structure_is_by_analogy": true}], "energy_above_that_mixture_meV_per_atom": -133}, "measured": ["Measured on CuF2 (P21/c): cohesive energy 3.55 eV per atom (heats of formation).", "Measured on CuF2 (P21/c): density 4.85 g/cm³.", "Measured on CuF2 (monoclinic, P21/c): formation enthalpy -538.9 kJ/mol (298 K).", "Measured on CuF2 (P21/c): formation enthalpy -131.2 kcal/mol (298 K).", "Measured on CuF2 (P21/c): formation enthalpy -539.74 kJ/mol (298 K).", "Measured on CuF2 (P21/c): volume 11.45 Å³/atom (diffraction).", "Measured on CuF2 (P21/c): volume 11.57 Å³/atom (diffraction)."], "notes_on_the_results": {"notes": ["The crystal's relaxation began in space group P-31m with 9 atoms in the primitive cell, and didn't keep that symmetry.", "Through its 6 F, Cu1 shares corners with 12 Cu (Cu–F–Cu 130 to 132°). Through its 6 F, Cu2 shares edges with 3 Cu, and corners with 6 Cu (Cu–F–Cu 130 to 132°).", "The crystal lies 57 meV per atom above another structure of this formula, a measured one (COD 1533167) in space group P2_1/c. That structure has a formation energy of −1.833 eV per atom and 11.4 Å³ per atom, and is listed with 6 atoms in its primitive cell. On its own mesh of k-points, that structure's gap is 1.3 eV in r²SCAN (a full calculation may find another magnetic order, and a gap that differs by about 1 eV).", "Against the structure on which the magnetic orders were first compared, the lowest one's relaxation strains the crystal by up to 6.1% and shifts atoms by up to 0.10 Å.", "Without a U, the gap in r²SCAN of a compound with moments on an open d shell can be several times too narrow."]}, "run_times": {"relaxation_and_ground_state": ["The learned potential PET-MAD, first guess at the structure, which DFT may not use (9 atoms): 14 s on 4 vCPUs (AMD EPYC).", "r²SCAN single point, 13 runs: from 8 s (9 atoms, 252 k-points, light settings) to 42 s (18 atoms, 144 k-points, spin-polarised, light settings) on 4 vCPUs (Intel Xeon), summing to 3.9 min.", "r²SCAN single point, 14 runs (spin-polarised): from 6 s (18 atoms, 126 k-points, light settings) to 98 s (36 atoms, 84 k-points, light settings) on 16 vCPUs, summing to 6.3 min.", "r²SCAN relaxation, 7 runs (spin-polarised): from 9 s (9 atoms, 576 k-points, 5 steps) to 82 s (9 atoms, 360 k-points, 13 steps) on 16 vCPUs, summing to 4.5 min.", "r²SCAN single point with band energies, 3 runs (18 atoms, 180 k-points, spin-polarised): from 11 s (bands at 11 k-points) to 60 s (bands at 219 k-points) on 16 vCPUs, summing to 92 s.", "Together these used 3.6 vCPU-hours."]}}